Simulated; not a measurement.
{"formula": "La4AmN5", "space_group": "I4", "property": "orbital make-up of the electronic states", "method": {"name": "r²SCAN, with Löwdin's projections of the states", "program": "our DFT code", "known_error": "In our tests on 61 crystals, our DFT code and VASP agreed within 0.05 eV on a centre and 1 point on a share nine times in ten, but another choice of orbitals often changes a share by 10 to 60% of itself, and typically moves a centre by 0.1 eV, or by 0.3 for an early metal's d and 0.7 for a metal's p."}, "notes": ["Our DFT code projects the states on free atoms' orbitals, made orthogonal by Löwdin's method, and our own script averages over energy, so counts and shares are approximate.", "A shell's centre is the mean energy of the middle 80% of its filled states, over all its element's atoms, and its marks are the means around their 10% and 90% points. Its count includes its share of the bonds, so a formally empty shell has one too.", "What a shell has below the lowest energy that is counted, as in the 2s bands of N, O and F, is left out, so its count can be short.", "Energies are from the Fermi level, and states are counted down to −12 eV. A shell may have gaps between its marks, so its centre is a mean and needn't be a level. Weight in a distant band can pull a mark far out, and the centre too.", "In reality the 5f states of Am are much changed by spin–orbit coupling and by correlation, which are left out, so their figures are only a rough guide.", "Densities of states are of both spins, and are converged to about 5%, except beside narrow peaks and in dips. Those at the Fermi level are averaged over about 0.1 eV, so beside a steep edge they take in its tail.", "The rest of the states lies in shells that aren't named, such as most elements' outer s, or in no orbital, as between the atoms. Most metals' empty p shells aren't projected on, so their neighbours' counts and shares take in part of that weight.", "The d shells of La and Am are wide enough to take in part of the neighbours' states, so their weight in the filled states and at the Fermi level can be too high.", "The f shell of La is empty in the free atom, so its count is mixed in from other states, and its weight in the filled states and at the Fermi level depends much on the projection.", "The remaining notes are on the crystal's structure and ground state.", "Nearly all the compounds of Am from which the hull is built are copies of like elements' compounds, so a missing competing phase is likelier than usual.", "A partly filled 5f shell has several states in r²SCAN, and a calculation can end in one that is up to 0.1 eV per atom above the lowest, with another gap and another ranking of the magnetic orders. In our tests, r²SCAN's volumes for metals with moments on americium ran from 4 to 15% too large. In our tests against measurement, r²SCAN bound trivalent americium too weakly, by about 0.8 eV for each Am atom, and tetravalent by 0.4. So it can make americium divalent where it really isn't.", "The ground state's moments on americium are the spins alone, without the orbital moments that spin–orbit coupling brings. In trivalent americium, the usual kind, the orbital moment cancels the spin, so americium may really have no moment.", "DFT can miss strong correlation in the 5f bands of americium, so the real states at the Fermi level may be quite different.", "r²SCAN can give a metal moments that are too large, or that the real one lacks, and can choose the wrong order."], "caution": "The crystal's structure or ground state is in some doubt; see the notes after the results.", "values": {"filled_shells": {"La 5d": {"electrons_per_atom": 1.4, "centre_eV": -2.21, "lower_mark_eV": -3.3, "upper_mark_eV": -1.0}, "La 4f": {"electrons_per_atom": 0.2, "centre_eV": -1.81, "lower_mark_eV": -3.7, "upper_mark_eV": -0.8}, "Am 6d": {"electrons_per_atom": 1.5, "centre_eV": -2.26, "lower_mark_eV": -4.2, "upper_mark_eV": -1.1}, "Am 5f": {"electrons_per_atom": 6.2, "centre_eV": -0.89, "lower_mark_eV": -2.2, "upper_mark_eV": -0.2}, "N 2p": {"electrons_per_atom": 4.0, "centre_eV": -2.01, "lower_mark_eV": -3.0, "upper_mark_eV": -1.0}}, "states_at_the_fermi_level_per_eV_per_atom": null, "mean_states_per_eV_per_atom_in_ranges_from_the_fermi_level": {"−1.5 to 0 eV": 0.81, "−0.3 to 0 eV": 0.52, "0 to 0.3 eV": 0.068, "0 to 1.5 eV": 0.22}, "shares_at_the_fermi_level_percent": {"Am 5f": 58, "N 2p": 19, "La 5d": 16, "La 4f": 3, "Am 6d": 2, "the rest": 2}, "states_at_the_fermi_level_per_eV_per_atom_of_its_element": null}, "structure": {"cell": {"a": 8.173, "c": 5.444}, "sites": [["La", "8c", 0.1008, 0.2982, 0], ["Am", "2a", 0, 0, 0.4966], ["N", "2a", 0, 0, 0.0747], ["N", "8c", 0.0956, 0.292, 0.5372]], "relaxed_in": "r²SCAN", "starting_structure": "a guess, made by putting other elements into another crystal's structure, with its cell estimated from like compounds, by learned potentials and a fit to DFT's volumes"}, "ground_state": {"method": "r²SCAN", "program": "our DFT code", "energy_above_hull_meV_per_atom": 35, "magnetic_order": "antiferromagnetic", "kind_of_order_is_decided_in_this_method": false}, "notes_on_the_results": {"notes": ["No value is given for the states at the Fermi level, since the states vary too steeply with energy there for an average to describe them.", "Within 1.5 eV of the Fermi level the density of states, per eV and atom and averaged over about 0.1 eV, is highest (1.79) at the lower end of that range. Within 1.5 eV of the Fermi level it is lowest (0.061) at +0.10 eV.", "The remaining notes are on the crystal's structure and ground state.", "The magnetic order is undecided, since the lowest states are too close to rank with confidence.", "In its magnetic order, a distortion strains the crystal by up to 0.9% and shifts atoms by up to 0.05 Å, which is averaged out in the structure that is given.", "The ground state's bands, in r²SCAN, touch or overlap only slightly, and that functional can close a real gap."]}, "run_times": {"this_property": ["Our DFT code, r²SCAN single point with density of states (20 atoms, 147 k-points, 1,176-point k-mesh for the density of states, spin-polarised): 8.1 min on 16 vCPUs (Intel Xeon)."]}}